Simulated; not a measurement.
{"formula": "Cu6Au3Ga", "space_group": "P2_1/m", "property": "Mössbauer parameters", "of": {"nucleus": "197Au"}, "method": {"name": "r²SCAN", "program": "dft", "known_error": "Those of linear gold(I) were 11 to 38% too small, and those of square-planar gold(III) up to 1.9 mm/s off, most of all where the measured one is near zero."}, "notes": ["Spin–orbit coupling is left out, which can move the gradients at and beside Au. In our tests it moved some heavy elements' by next to nothing, and Bi's in Bi₂Se₃ by over half."], "structure": {"cell": {"a": 8.132, "b": 3.905, "c": 8.663, "beta": 95.04}, "sites": [["Cu", "2e", 0.0458, 0.25, 0.3965], ["Cu", "2e", 0.149, 0.25, 0.6964], ["Cu", "2e", 0.2288, 0.25, 0.9916], ["Cu", "2e", 0.4462, 0.25, 0.6024], ["Cu", "2e", 0.659, 0.25, 0.2005], ["Cu", "2e", 0.8689, 0.25, 0.812], ["Au", "2e", 0.3455, 0.25, 0.2974], ["Au", "2e", 0.5526, 0.25, 0.9018], ["Au", "2e", 0.7561, 0.25, 0.496], ["Ga", "2e", 0.9433, 0.25, 0.1148]], "relaxed_in": "r²SCAN", "starting_structure": "a calculated one from the Alexandria database"}, "values": {"sites": {"Au1": {"isomer_shift_mm_per_s": null, "quadrupole_splitting_mm_per_s": 0.81, "Vzz_1e21_V_per_m2": 7.49, "asymmetry": 0.33, "Vzz_axis": "at 48° to its shortest bond (to Cu)"}, "Au2": {"isomer_shift_mm_per_s": null, "quadrupole_splitting_mm_per_s": 0.82, "Vzz_1e21_V_per_m2": 7.71, "asymmetry": 0.2, "Vzz_axis": "at 50° to its shortest bond (to Cu)"}, "Au3": {"isomer_shift_mm_per_s": null, "quadrupole_splitting_mm_per_s": 0.62, "Vzz_1e21_V_per_m2": 5.82, "asymmetry": 0.14, "Vzz_axis": "at 47° to its shortest bond (to Cu)"}}}, "ground_state": {"method": "r²SCAN", "program": "dft", "energy_above_hull_meV_per_atom": 30, "magnetic_order": "none"}, "notes_on_the_results": {"notes": ["The parameters are for atoms at rest. Velocities are for the γ ray of 77.3 keV. The splitting has the sign of eQVzz, for the ground level's tabulated quadrupole moment Q of +547 mb (Stone, IAEA, INDC(NDS)-0833, 2021). A site's number counts its element's sites in the structure's order.", "At Au1 the isomer shift comes out as +1.49 mm/s.", "At Au2 the isomer shift comes out as +1.37 mm/s.", "At Au3 the isomer shift comes out as +2.08 mm/s.", "By Löwdin's projections in the DFT code, Au1's d orbitals hold 9.75 electrons, and dxy + dx²−y² − (dxz + dyz)/2 − dz² is −0.01, with z along the axis of Vzz; Au2's d orbitals hold 9.74 electrons, and dxy + dx²−y² − (dxz + dyz)/2 − dz² is −0.01, with z along the axis of Vzz; Au3's d orbitals hold 9.75 electrons, and dxy + dx²−y² − (dxz + dyz)/2 − dz² is −0.01, with z along the axis of Vzz. These counts move charge from anions to cations, so they compare only between sites with like neighbours, and to about 0.03 electron. A positive imbalance makes Vzz more positive, but uneven p orbitals, which aren't counted, often outweigh it.", "The isomer shift is against a source in Pt, from the density at the nucleus by a straight line that is fitted to the measured shifts of 12 sites. It misses those by nearly a fifth of their range, so the shift isn't given as a value."]}, "run_times": {"this_property": ["r²SCAN single point with electric field gradients (20 atoms, 720 k-points): 1.7 min on 16 vCPUs (Intel Xeon).", "r²SCAN single point with electric field gradients on a coarser k-mesh as a check (20 atoms, 336 k-points): 56 s on 16 vCPUs (Intel Xeon).", "r²SCAN single point (20 atoms, 336 k-points): 1.8 min on 16 vCPUs (Intel Xeon).", "Together these used 71 vCPU-minutes."]}}